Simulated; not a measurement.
{"title": "Selective deposition: binding and first reactions of Mo(NMe₂)₄ [tetrakis(dimethylamido)molybdenum] on bare Cu(111)", "notation": "A star marks what is bound to the surface. NMe₂ is dimethylamido.", "series": [{"series": "Selective deposition: Mo(NMe₂)₄ [tetrakis(dimethylamido)molybdenum] on each surface", "what_changes": "the surface"}, {"series": "Selective deposition: each precursor on bare Cu(111)", "what_changes": "the precursor"}], "method": {"slab": "The slab was cut from the bulk crystal, with 4 atomic layers. The lowest 2 are held at the bulk's places. For this record DFT relaxed all but the 32 held atoms of the slab's 64 (Cu₆₄), in a periodic cell of 10.07 by 10.07 Å at 120° (0.88 nm²) that is 27.5 Å high.", "dft": "Plane-wave PAW DFT, with a cutoff of 510 eV (around which the plane waves fade out), a 4×4 mesh of k-points shifted from Γ by 0.5 and 0.5 of a step, Gaussian smearing of 0.2 eV and a dipole correction. Each gas is one molecule in a box, at the same cutoff. Structures were converged on r²SCAN+rVV10's own forces, to 0.03 eV/Å unless a doubt says otherwise, by our optimiser, in which a learned potential only chooses the next point. Each energy is then a single point with a search for lower electronic states, magnetic ones included. The values in optB88-vdW, rev-vdW-DF2 and RPBE are such single points on r²SCAN+rVV10's structures, and not those methods' own minima or saddles. RPBE has no dispersion term, so can put a state that dispersion binds, as it does a large adsorbed molecule, far too high.", "search_for_poses": "Poses of the whole molecule were proposed by the learned potential PET-MAD-S 1.6.0 and another learned potential, from 240 starts and by brief heating. DFT relaxed 7 of the lowest. The bound state is the lowest that stayed whole, of those and of the reactions' own starts, and a lower one may exist.", "search_for_reactions": "The sorts of reaction were chosen by rule, from the molecule's groups and the face's sites. Each was searched with the potential PET-MAD (PET-MAD-S 1.6, learned from r²SCAN without spin), with D3(BJ) added, from many docked starts at a few sites of each kind and from the lowest poses, by climbing from half-made bonds and by driving them. DFT followed the likeliest paths of the likeliest sorts, going by their tops and by how firmly their products are held. A product is its own path's, and a lower one may lie at another site. A saddle has a negative curvature in DFT, and was followed down on both sides. No barrier was searched for between the gas, the bound state and a path's own start. A lower path, or another reaction altogether, may exist.", "warnings": "The optimiser's points go through the program's interface for dynamics, which can warn of a trajectory's energy whenever the search jumps to an unrelated structure. A real change of electronic state at a given structure shows against its single point, and is then listed as a doubt.", "states": "All of these are r²SCAN+rVV10's, unless a key names another method. An atom's number is its place in the cell, and a bonded neighbour is any atom within about 1.3 times the sum of the covalent radii, which at a saddle can be a mere contact. Energies count from the surface before the step, with any arriving gas far away. An imaginary wavenumber is from DFT's curvature along a direction that the optimiser's model gave, so its size is a lower limit. Atoms' moments are Hirshfeld's. Where a molecule has no bound empty level, its LUMO is a state of its box. A d band's centre is taken from 10 eV below the Fermi level to 5 eV above. The dipole is the whole cell's, and is positive where its positive end is on top. Lists of vibrations hold the other atoms still, and so can give a smaller imaginary one. Positions are those of the molecule and the atoms that hold it, with the vacuum along +z."}, "known_errors": ["This method's transition states missed our check against measurements: r²SCAN+rVV10 put 18 of 19, mostly of small molecules on silicon and metals, lower against the gas than experiments do, and was off by 0.38 eV on average (76% of their mean size, or 3.7 decades in a rate at 250 °C), and rev-vdW-DF2 by 0.30 eV (59%). A second check judged r²SCAN+rVV10's mean errors by pass marks that we fixed beforehand. Its measurements are mostly of small molecules, and its desorptions mostly of weakly bound ones, near 200 K. The 55 free-energy barriers to desorption from metals were 22% off, mostly too high, which passes, but is no better than guessing one value for all (rev-vdW-DF2 was 30% off, mostly too low, and misses). Without Au and Ag r²SCAN+rVV10's error is 32%, which would miss. The 31 on bare oxides and graphite were 18% off, which passes (rev-vdW-DF2 was 29% off, and misses). The 20 prefactors of desorption were 1.5 decades off, mostly too high, which only just passes, but is no better than guessing one value for all. The 16 free-energy barriers to a first reaction on metals were 26% off, mostly too low, which misses (rev-vdW-DF2 was 26% off, mostly too low, and misses). The 14 free-energy barriers to a layer's decomposition on metals were 51% off, mostly too high, which misses, and is no better than guessing one value for all (rev-vdW-DF2 was 50% off, and misses). The worst was four times too high, in a perfect layer that left its fragments no free site, and 3 more layers gave no value. The 10 chances that a precursor reacts at a collision were 4.2 decades off, too high in 8, which misses, and is no better than guessing one value for all (rev-vdW-DF2 was 4.0 decades off, too high in 8, and misses). About half of those references are our estimates from the dose that saturates a face, whereas the calculation is for its best site. The 12 chances that H₂ or CH₄ reacts at a collision with a metal were 1.6 decades off, too high in 12, which passes (rev-vdW-DF2 was 1.0 decades off, too high in 10, and passes). The 43 full layers' densities were 27% off, which misses. On metals the outcome was right for 42 of 43 molecules that react on heating, and 18 of 27 that leave whole, which misses. Another 5 of its slowest cases hadn't ended. No rate was checked for a precursor of Mo, Ru or Hf, on a native oxide, or for any precursor on a layer.", "In r²SCAN+rVV10, 39 bound states moved by 0.02 eV on average (1% of the binding), and by 0.2 eV at most. The tops of 34 fastest reactions moved by 0.11 eV (11% of the barrier): four were lower by 0.1 to 0.5 eV, and three were higher, the worst by 0.8 and 1.2 eV. Once a slower reaction's top fell by 0.5 eV, which made it the fastest. Both searches share their potentials and their rules for sites, so they can miss the same path.", "Outside the rates, energies are electronic ones, extrapolated to no smearing, with no zero-point, thermal or entropy terms and no spin–orbit coupling. They hold for this slab and coverage, and the slab's size wasn't varied for this case.", "The face is one ideal slab, without steps, defects or impurities other than any that its description names, and it carries one such molecule in each cell.", "These are calculated steps on ideal slabs, and no forecast of whether or where a film grows, even where the methods agree. A rule that we built on such steps called 22 of 50 published cases of selective deposition rightly (44%), where always saying “no selectivity” gets 25."], "doubts": ["Some of these results are doubtful; see the notes after them."], "binding": {"value": {"quantity": "adsorption energy, which is negative where it binds. With its sign turned it's the barrier to desorption, if none lies in the way of adsorption", "eV": {"r²SCAN+rVV10": -1.84, "optB88-vdW": -1.4, "rev-vdW-DF2": -1.2, "RPBE": 1.89}, "agreement": "The slab's 3 methods with dispersion agree on the sign, and span 0.64 eV, or 35% of r²SCAN+rVV10's value. RPBE, without dispersion, has the opposite sign to r²SCAN+rVV10."}, "relaxed_poses_above_the_lowest_in_r²SCAN+rVV10_eV": "0.00, 0.00, 0.19, 0.40, 0.41, 0.45, 0.63. These are the relaxations' own energies, before any search for a lower magnetic state.", "held_by": "4 bonds between its Mo and the face's Cu and 2 bonds between its N and the face's Cu", "shortest_distances_Å": {"its Mo to the face's Cu": 2.7, "its N to the face's Cu": 2.05}, "its_most_stretched_bond": "Mo–N, by 14%", "states": {"the surface alone": {"bonded_neighbours_Å": {"Cu50": "9 Cu at 2.50 to 2.52", "Cu61": "9 Cu at 2.50 to 2.52"}, "bader_charges_e": {"Cu50": -0.03, "Cu61": -0.03}, "work_function_eV": 4.93, "d_band_centres_from_the_fermi_level_eV": {"Cu50": -2.64, "Cu61": -2.64}, "dipole_e_Å": 0.0}, "the free molecule": {"bonded_neighbours_Å": {"Mo65": "N67 1.94, N94 1.94, N76 1.94, N85 1.94"}, "bader_charges_e": {"Mo65": 1.87}, "homo_lumo_gap_eV": {"r²SCAN+rVV10": 1.8}}, "the bound molecule": {"bonded_neighbours_Å": {"Cu50": "9 Cu at 2.47 to 2.57, Mo65 2.70", "Cu61": "9 Cu at 2.47 to 2.57, Mo65 2.70", "Mo65": "N67 1.97, N94 1.97, N76 2.21, N85 2.21, Cu61 2.70, Cu50 2.70, Cu49 2.97, Cu62 2.97"}, "bader_charges_e": {"Cu50": -0.17, "Cu61": -0.17, "Mo65": 1.76, "sum over the atoms from the gas": -0.01}, "moments_muB": {"cell": 1.33, "Cu50": 0.02, "Cu61": 0.02, "Mo65": 1.19}, "work_function_eV": 3.04, "dipole_e_Å": 0.92}}, "vibrations": {"method": "r²SCAN+rVV10, harmonic, with imaginary wavenumbers written as negative", "moving_atoms": "C8H24MoN4", "zero_point_energy_less_the_reactants_eV": 0.07, "wavenumbers_per_cm": [3106, 3103, 3096, 3095, 3057, 3056, 3050, 3049, 2998, 2996, 2974, 2973, 2971, 2969, 2961, 2959, 2948, 2944, 2925, 2922, 2909, 2906, 2896, 2891, 1500, 1497, 1492, 1484, 1478, 1477, 1476, 1469, 1468, 1463, 1457, 1454, 1448, 1446, 1441, 1438, 1436, 1429, 1427, 1427, 1410, 1409, 1408, 1404, 1249, 1248, 1221, 1218, 1151, 1144, 1139, 1138, 1129, 1126, 1122, 1118, 1091, 1089, 1079, 1077, 1047, 1046, 1035, 1034, 947, 937, 921, 912, 540, 538, 504, 500, 420, 401, 384, 380, 368, 360, 341, 330, 316, 310, 306, 289, 272, 270, 263, 259, 251, 239, 231, 224, 207, 200, 186, 186, 155, 147, 136, 121, 120, 95, 82, 56, 49, 40, 36]}, "positions_Å": "Cu49 -0.06 5.83 12.43; Cu50 -1.24 8.01 12.11; Cu61 -2.54 5.79 12.11; Cu62 -3.74 7.99 12.43; Mo65 -1.90 6.91 14.49; C66 -0.56 7.87 16.97; N67 -1.04 8.24 15.66; C68 -0.74 9.63 15.40; H69 -1.17 8.36 17.75; H70 0.48 8.18 17.12; H71 -0.62 6.79 17.13; H72 -1.09 9.95 14.42; H73 0.35 9.79 15.41; H74 -1.18 10.28 16.17; C75 0.08 4.46 15.03; N76 0.03 5.81 14.47; C77 1.25 6.49 14.91; H78 -0.70 3.82 14.60; H79 -0.05 4.49 16.12; H80 1.04 3.98 14.81; H81 2.14 5.99 14.49; H82 1.26 7.53 14.60; H83 1.35 6.44 16.01; C84 -3.88 9.35 15.03; N85 -3.82 8.00 14.47; C86 -5.04 7.32 14.92; H87 -3.75 9.32 16.12; H88 -3.11 10.00 14.60; H89 -4.85 9.82 14.82; H90 -5.13 7.36 16.01; H91 -5.05 6.27 14.60; H92 -5.93 7.81 14.51; C93 -3.07 4.20 15.43; N94 -2.75 5.59 15.68; C95 -3.20 5.97 17.00; H96 -2.73 3.88 14.44; H97 -4.16 4.06 15.45; H98 -2.63 3.54 16.19; H99 -3.13 7.05 17.15; H100 -2.59 5.48 17.77; H101 -4.24 5.66 17.17"}, "reactions": [{"sort": "scission of one of its C–H bonds", "equation": "Mo(NMe₂)₄ → C₈H₂₃MoN₄* + H*, by C–H scission", "reacting_bonds": {"where_the_path's_search_began": "at a C bonded to three H and one N, with the molecule's H brought to a Cu atom bonded to nine Cu, and its C to a Cu atom bonded to nine Cu", "bonds_to_break": ["C93–H98"], "pairs_that_the_search_drew_together": ["H98–Cu51", "C93–Cu63"]}, "outcome": "One saddle was found on the path. The product has a lower form, which a learned potential found and DFT relaxed, and the way to it wasn't calculated. The reaction energy is that form's.", "doubts": ["Some of these results are doubtful; see the notes after them."], "values": [{"quantity": "barrier, from the bound molecule to the highest saddle", "eV": {"r²SCAN+rVV10": 0.77, "optB88-vdW": 0.78, "rev-vdW-DF2": 0.74, "RPBE": 0.56}, "agreement": "The slab's 3 methods with dispersion span 0.04 eV, or 5% of r²SCAN+rVV10's value."}, {"quantity": "energy of the highest saddle, from the reactants apart", "eV": {"r²SCAN+rVV10": -1.07, "optB88-vdW": -0.63, "rev-vdW-DF2": -0.46, "RPBE": 2.45}, "agreement": "The slab's 3 methods with dispersion agree on the sign, and span 0.61 eV, or 57% of r²SCAN+rVV10's value. RPBE, without dispersion, has the opposite sign to r²SCAN+rVV10."}, {"quantity": "reaction energy with all the products on the surface, from the reactants apart", "eV": {"r²SCAN+rVV10": -1.55, "optB88-vdW": -0.87, "rev-vdW-DF2": -0.77, "RPBE": 2.44}, "agreement": "The slab's 3 methods with dispersion agree on the sign, and span 0.78 eV, or 50% of r²SCAN+rVV10's value. RPBE, without dispersion, has the opposite sign to r²SCAN+rVV10."}], "states": [{"state": "the path's start", "is": "a minimum", "energy_eV": -1.64, "lengths_Å": {"C93–H98": 1.11, "H98–Cu51": 2.95, "C93–Cu63": 3.17}, "bonded_neighbours_Å": {"Cu51": "9 Cu at 2.49 to 2.52", "Cu63": "9 Cu at 2.48 to 2.53", "C93": "H96 1.09, H97 1.10, H98 1.11, N94 1.44", "H98": "C93 1.11"}, "bader_charges_e": {"Cu51": -0.04, "Cu63": 0.0, "C93": 0.36, "H98": 0.0, "sum over the atoms from the gas": 0.15}, "moments_muB": {"cell": 0.7, "Cu51": 0.0, "Cu63": 0.0, "C93": 0.0, "H98": 0.0}, "work_function_eV": 2.99, "dipole_e_Å": 0.94, "other_bonds_since_the_reactants": "Cu53–Mo65, Cu53–N76 and Cu58–Mo65 formed"}, {"state": "the saddle", "is": "a saddle", "energy_eV": -1.07, "lengths_Å": {"C93–H98": 1.58, "H98–Cu51": 1.84, "C93–Cu63": 3.08}, "imaginary_wavenumber_per_cm": 848, "bonded_neighbours_Å": {"Cu51": "H98 1.84, 9 Cu at 2.50 to 2.54", "Cu63": "9 Cu at 2.48 to 2.55", "C93": "H96 1.09, H97 1.09, N94 1.33", "H98": "Cu51 1.84"}, "bader_charges_e": {"Cu51": 0.04, "Cu63": 0.07, "C93": 0.55, "H98": -0.2, "sum over the atoms from the gas": 0.01}, "moments_muB": {"cell": 1.33, "Cu51": 0.0, "Cu63": 0.0, "C93": 0.03, "H98": 0.0}, "work_function_eV": 2.98, "dipole_e_Å": 0.95, "other_bonds_since_the_reactants": "Cu53–Mo65, Cu53–N76 and Cu58–Mo65 formed"}, {"state": "the path's end", "is": "a minimum", "energy_eV": -1.29, "lengths_Å": {"C93–H98": 2.54, "H98–Cu51": 1.69, "C93–Cu63": 3.03}, "bonded_neighbours_Å": {"Cu51": "H98 1.69, 9 Cu at 2.50 to 2.55", "Cu63": "H98 1.73, 9 Cu at 2.50 to 2.55", "C93": "H96 1.08, H97 1.09, N94 1.28", "H98": "Cu51 1.69, Cu62 1.72, Cu63 1.73"}, "bader_charges_e": {"Cu51": 0.06, "Cu63": 0.09, "C93": 0.7, "H98": -0.31, "sum over the atoms from the gas": -0.02}, "moments_muB": {"cell": 1.65, "Cu51": 0.0, "Cu63": 0.0, "C93": 0.05, "H98": 0.0}, "work_function_eV": 2.81, "dipole_e_Å": 1.04, "other_bonds_since_the_reactants": "Cu53–Mo65, Cu53–N76, Cu54–Mo65, Cu58–Mo65, Cu62–H98 and Cu63–H98 formed"}, {"state": "the settled product", "bonded_neighbours_Å": {"Cu51": "H98 1.69, 9 Cu at 2.48 to 2.55", "Cu63": "H98 1.76, 9 Cu at 2.50 to 2.58", "C93": "H96 1.09, H97 1.10, N94 1.40, Cu59 2.30, Cu64 2.34", "H98": "Cu51 1.69, Cu62 1.73, Cu63 1.76"}, "bader_charges_e": {"Cu51": 0.06, "Cu63": 0.17, "C93": 0.18, "H98": -0.32}, "moments_muB": {"cell": 1.28, "Cu51": 0.0, "Cu63": 0.0, "C93": -0.02, "H98": 0.0}, "work_function_eV": 3.01, "dipole_e_Å": 0.94}], "vibrations_at_its_top": {"method": "r²SCAN+rVV10, harmonic, with imaginary wavenumbers written as negative", "moving_atoms": "C8H24MoN4", "zero_point_energy_less_the_reactants_eV": -0.13, "wavenumbers_per_cm": [3143, 3114, 3100, 3087, 3082, 3073, 3048, 3033, 3025, 3018, 2991, 2981, 2976, 2972, 2970, 2966, 2942, 2940, 2923, 2917, 2914, 2911, 2905, 1500, 1497, 1489, 1488, 1483, 1479, 1475, 1470, 1466, 1465, 1456, 1454, 1452, 1441, 1438, 1436, 1432, 1429, 1415, 1414, 1411, 1406, 1366, 1255, 1250, 1239, 1221, 1168, 1162, 1150, 1138, 1128, 1122, 1120, 1118, 1100, 1091, 1080, 1079, 1051, 1049, 1033, 1003, 957, 948, 938, 919, 856, 559, 542, 538, 523, 511, 407, 384, 373, 365, 349, 345, 316, 311, 290, 286, 282, 278, 277, 262, 260, 256, 223, 218, 214, 194, 190, 179, 158, 144, 136, 127, 123, 113, 101, 81, 62, 45, 39, 30, -851]}, "positions_Å": {"the saddle": "Cu51 2.50 1.45 12.16; Cu53 -2.54 -2.91 12.46; Cu58 -1.28 -0.72 12.20; Cu63 0.00 1.48 12.11; Mo65 -1.57 -1.38 14.68; C66 -3.81 0.51 15.51; N67 -2.94 -0.61 15.84; C68 -3.24 -1.14 17.15; H69 -3.83 1.25 16.33; H70 -4.84 0.16 15.35; H71 -3.49 1.01 14.60; H72 -2.69 -2.08 17.32; H73 -4.31 -1.34 17.27; H74 -2.94 -0.43 17.93; C75 -4.20 -3.08 14.89; N76 -2.79 -3.16 14.50; C77 -2.29 -4.44 15.01; H78 -4.65 -2.14 14.59; H79 -4.30 -3.20 15.98; H80 -4.78 -3.90 14.44; H81 -2.97 -5.25 14.73; H82 -1.31 -4.69 14.61; H83 -2.22 -4.41 16.11; C84 0.19 -1.73 17.05; N85 -0.17 -2.26 15.74; C86 0.67 -3.39 15.41; H87 1.25 -1.45 17.08; H88 -0.41 -0.86 17.30; H89 0.04 -2.50 17.82; H90 1.73 -3.09 15.41; H91 0.46 -3.77 14.41; H92 0.55 -4.21 16.14; C93 0.95 0.37 14.82; N94 -0.36 0.39 15.05; C95 -0.89 1.68 15.45; H96 1.43 -0.61 14.72; H97 1.58 1.16 15.24; H98 1.26 0.75 13.32; H99 -1.57 1.55 16.29; H100 -1.45 2.15 14.63; H101 -0.08 2.36 15.74", "the settled product": "Cu51 2.53 1.47 12.16; Cu53 -2.52 -2.85 12.45; Cu59 -2.55 1.42 12.32; Cu62 1.27 -0.72 12.16; Cu63 0.03 1.46 12.21; Cu64 -1.27 3.60 12.20; Mo65 -2.47 -0.70 14.46; C66 -5.40 -0.25 15.42; N67 -4.04 -0.67 15.66; C68 -3.90 -1.16 17.02; H69 -5.73 0.50 16.16; H70 -6.09 -1.11 15.48; H71 -5.52 0.18 14.42; H72 -2.92 -1.63 17.16; H73 -4.67 -1.90 17.25; H74 -4.00 -0.34 17.74; C75 -3.75 -3.55 14.98; N76 -2.52 -2.90 14.50; C77 -1.41 -3.65 15.08; H78 -4.64 -3.03 14.63; H79 -3.77 -3.59 16.08; H80 -3.79 -4.59 14.63; H81 -1.53 -4.73 14.88; H82 -0.46 -3.35 14.64; H83 -1.36 -3.51 16.17; C84 -0.90 0.39 16.73; N85 -0.86 -0.50 15.58; C86 0.45 -1.10 15.47; H87 -0.70 -0.18 17.65; H88 -0.13 1.18 16.65; H89 -1.87 0.86 16.83; H90 1.23 -0.32 15.48; H91 0.57 -1.65 14.53; H92 0.65 -1.79 16.31; C93 -1.31 2.22 14.09; N94 -2.48 1.49 14.38; C95 -3.51 2.32 15.00; H96 -0.39 1.67 14.30; H97 -1.29 3.24 14.48; H98 1.35 0.72 13.11; H99 -3.36 2.35 16.09; H100 -4.50 1.95 14.79; H101 -3.46 3.35 14.62"}, "notes_on_the_results": {"doubts": ["In the saddle the molecule comes within 2.4 Å of its periodic image, so the values are those of a crowded layer."]}}, {"sort": "scission of its Mo–NMe₂ bond", "equation": "Mo(NMe₂)₄ → Mo(NMe₂)₃* + NMe₂*", "reacting_bonds": {"where_the_path's_search_began": "with only the ligand brought to a Cu atom bonded to nine Cu", "bonds_to_break": ["Mo65–N76"], "pairs_that_the_search_drew_together": ["N76–Cu49"]}, "outcome": "One saddle was found on the path. The product has a lower form, which a learned potential found and DFT relaxed, and the way to it wasn't calculated. The reaction energy is that form's.", "doubts": ["Some of these results are doubtful; see the notes after them."], "values": [{"quantity": "barrier, from the bound molecule to the highest saddle", "eV": {"r²SCAN+rVV10": 0.54, "optB88-vdW": 0.55, "rev-vdW-DF2": 0.55, "RPBE": 0.45}, "agreement": "The slab's 3 methods with dispersion span 0.01 eV, or 2% of r²SCAN+rVV10's value."}, {"quantity": "energy of the highest saddle, from the reactants apart", "eV": {"r²SCAN+rVV10": -1.31, "optB88-vdW": -0.86, "rev-vdW-DF2": -0.65, "RPBE": 2.35}, "agreement": "The slab's 3 methods with dispersion agree on the sign, and span 0.66 eV, or 50% of r²SCAN+rVV10's value. RPBE, without dispersion, has the opposite sign to r²SCAN+rVV10."}, {"quantity": "reaction energy with all the products on the surface, from the reactants apart", "eV": {"r²SCAN+rVV10": -1.93, "optB88-vdW": -1.53, "rev-vdW-DF2": -1.32, "RPBE": 1.75}, "agreement": "The slab's 3 methods with dispersion agree on the sign, and span 0.61 eV, or 32% of r²SCAN+rVV10's value. RPBE, without dispersion, has the opposite sign to r²SCAN+rVV10."}], "states": [{"state": "the saddle", "is": "a saddle", "energy_eV": -1.31, "lengths_Å": {"Mo65–N76": 3.36, "N76–Cu49": 1.94}, "imaginary_wavenumber_per_cm": 119, "bonded_neighbours_Å": {"Cu49": "N76 1.94, 9 Cu at 2.51 to 2.74", "Mo65": "N67 1.95, N94 1.96, N85 2.03, Cu50 2.65, Cu61 2.66, Cu62 2.77", "N76": "C75 1.45, C77 1.45, Cu49 1.94"}, "bader_charges_e": {"Cu49": 0.23, "Mo65": 1.64, "N76": -1.1, "sum over the atoms from the gas": -0.08}, "moments_muB": {"cell": 1.3, "Cu49": 0.01, "Mo65": 1.12, "N76": 0.01}, "work_function_eV": 2.92, "dipole_e_Å": 0.98, "other_bonds_since_the_reactants": "Cu50–Mo65, Cu61–Mo65, Cu62–Mo65 and Cu62–N85 formed"}, {"state": "the settled product", "bonded_neighbours_Å": {"Cu49": "N76 2.06, 9 Cu at 2.52 to 2.67", "Mo65": "N67 1.93, N85 1.94, N94 1.95, Cu62 2.56, Cu61 2.75, Cu50 2.86", "N76": "C75 1.46, C77 1.46, Cu52 2.01, Cu49 2.06"}, "bader_charges_e": {"Cu49": 0.19, "Mo65": 1.64, "N76": -1.1}, "moments_muB": {"cell": 0.57, "Cu49": 0.0, "Mo65": 0.51, "N76": 0.0}, "work_function_eV": 2.96, "dipole_e_Å": 0.97}], "notes_on_the_results": {"doubts": ["In the saddle the molecule comes within 2.2 Å of its periodic image, so the values are those of a crowded layer.", "At the saddle none of the step's own bonds is clearly forming or breaking: each is either well beyond a bond's length or little changed by the unstable mode, in which N76 moves most. So it's either a very loose saddle or that of another motion on the way, such as a group's turning. Values that rest on it are this path's, and a better path may lie lower."]}}], "rates": {"about": "Rates are by transition-state theory, from each named method's energies on r²SCAN+rVV10's structures, with a value for each temperature. The spread is the range of the methods' logarithms. rev-vdW-DF2 and optB88-vdW are close kin, so their agreement shows little. Gases are ideal, with their translation, rigid rotation, symmetry number and spin. Calculated vibrations are r²SCAN+rVV10's harmonic ones, of the whole molecule and of the surface's light atoms that it engages. A small imaginary one counts as real, and any under 50 cm⁻¹ is raised to that. Estimated vibrations come from a rule of ours, which turns a gas's rigid motions into soft vibrations and is fitted to calculated ones, so their prefactors are only typical ones. On 919 calculated states, most of them outside that fit, it misses the free energy's thermal part by 12% on average (about 13-fold in a rate at 280 °C), and by far more with bulky ligands, so it's shifted to match a like calculated state where there is one. Every site is taken to cover 0.2 nm², to match the calculated one, to ignore its neighbours and to trap each molecule that strikes it while it's empty. Desorption follows from that by detailed balance. “At once” marks a constant over kT/h, about 10¹³ s⁻¹, where this theory fails and no spread is given. A reaction's rate is how fast an unreacted site is converted for good, if that were its only reaction. A product can fall back until its by-product leaves, or until a further step uses it up, which is assumed to take a second. Only the time that a site spends unreacted is counted, so a rate can exceed that step's. An H atom that splits off an arriving molecule on a metal is assumed not to return. The rate includes the wait for a molecule, so it can't exceed the collisions, and methods that all reach that limit may still differ on the barrier. Tunnelling, other conformers and a weakly bound molecule's free gliding are left out, so the spread isn't the whole error. These are single steps on an ideal face, and not rates of growth.", "celsius": [150, 250, 350, 450], "gas_pressure_Pa": 10, "log10_collisions_with_a_site_per_second": [4.2, 4.1, 4.1, 4.1], "the_whole_molecule": {"vibrations": "calculated", "entropy_of_adsorption_J_per_mol_K_at_250_C_and_1_bar": -262, "desorption": {"log10_prefactor_per_second_at_250_C": 21.6, "arrhenius_activation_energy_eV_at_250_C": {"r²SCAN+rVV10": 1.76, "rev-vdW-DF2": 1.11, "optB88-vdW": 1.32}, "log10_rate_constant_per_second": {"r²SCAN+rVV10": [0.6, 4.7, 7.4, 9.3], "rev-vdW-DF2": [8.3, 10.9, 12.6, "at once"], "optB88-vdW": [5.9, 8.9, 10.9, 12.4], "spread": [7.7, 6.2, 5.2, null]}}, "log10_share_of_sites_taken_if_it_did_not_react": {"r²SCAN+rVV10": [0.0, -0.6, -3.3, -5.2], "rev-vdW-DF2": [-4.1, -6.7, -8.5, -9.7], "optB88-vdW": [-1.7, -4.8, -6.8, -8.3], "spread": [4.1, 6.1, 5.2, 4.5]}}, "reactions": [{"equation": "Mo(NMe₂)₄ → C₈H₂₃MoN₄* + H*, by C–H scission", "note": "By r²SCAN+rVV10 at 150 °C its H could return within a second, so its rate holds only if that H is carried off.", "vibrations": "calculated and estimated", "over_its_transition_state_from_the_bound_molecule": {"log10_prefactor_per_second_at_250_C": 13.8, "arrhenius_activation_energy_eV_at_250_C": {"r²SCAN+rVV10": 0.63, "rev-vdW-DF2": 0.59, "optB88-vdW": 0.63}, "log10_rate_constant_per_second": {"r²SCAN+rVV10": [6.3, 7.7, 8.7, 9.4], "rev-vdW-DF2": [6.8, 8.1, 9.0, 9.7], "optB88-vdW": [6.3, 7.7, 8.7, 9.4], "spread": [0.5, 0.4, 0.3, 0.3]}}, "log10_reverse_rate_constant_per_second": {"r²SCAN+rVV10": [7.5, 8.4, 9.0, 9.4], "rev-vdW-DF2": [9.5, 10.0, 10.4, 10.6], "optB88-vdW": [10.3, 10.7, 10.9, 11.1], "spread": [2.8, 2.3, 1.9, 1.7]}, "log10_chance_that_a_colliding_molecule_reacts_before_it_leaves": {"r²SCAN+rVV10": [0.0, 0.0, 0.0, -0.2], "rev-vdW-DF2": [-1.6, -2.8, -3.6, -4.1], "optB88-vdW": [-0.1, -1.2, -2.3, -3.0], "spread": [1.6, 2.8, 3.6, 3.9]}, "log10_rate_per_site_per_second_if_it_were_the_only_reaction": {"r²SCAN+rVV10": [4.2, 4.1, 4.1, 3.8], "rev-vdW-DF2": [2.6, 1.3, 0.5, 0.0], "optB88-vdW": [4.0, 2.9, 1.9, 1.1], "spread": [1.6, 2.8, 3.6, 3.8]}}, {"equation": "Mo(NMe₂)₄ → Mo(NMe₂)₃* + NMe₂*", "note": "By r²SCAN+rVV10 at 150 °C its product mostly falls back, so its rate rests on the assumed further step, and would be higher if that is quicker, as when its parts move apart on the metal or one of them desorbs.", "vibrations": "calculated", "over_its_transition_state_from_the_bound_molecule": {"log10_prefactor_per_second_at_250_C": 13.8, "log10_rate_constant_per_second": {"r²SCAN+rVV10": [7.5, 8.7, 9.5, 10.1], "rev-vdW-DF2": [7.3, 8.5, 9.4, 10.0], "optB88-vdW": [7.4, 8.6, 9.4, 10.0], "spread": [0.2, 0.2, 0.1, 0.1]}}, "log10_rate_per_site_per_second_if_it_were_the_only_reaction": {"r²SCAN+rVV10": [2.7, 1.9, -0.9, -2.9], "rev-vdW-DF2": [-0.9, -3.8, -5.8, -7.1], "optB88-vdW": [1.6, -1.8, -4.1, -5.7], "spread": [3.6, 5.7, 4.9, 4.2]}}]}, "notes_on_the_results": {"doubts": ["The bound molecule comes within 2.7 Å of its periodic image, so its energy includes that contact."]}, "run_times": ["placing of the adsorbate's starts, by geometry alone: 8 s on 4 vCPUs (Intel Xeon).", "relaxations with a learned potential, and not DFT, 2 runs (101 atoms): 1 to 38 s each on one shared H100.", "anneals by molecular dynamics, and relaxations with a learned potential, and not DFT, 3 runs (101 atoms): 22 to 59 s each on one shared H100.", "search for poses with the learned potential PET-MAD-S 1.6.0 and D3 (101 atoms): 1,452 s on 16 vCPUs (Intel Xeon).", "r²SCAN+rVV10 relaxation, with the learned potential PET-MAD choosing the steps, 8 runs (64 to 101 atoms): 88 to 1,607 s each on 16 vCPUs (AMD EPYC, Intel Xeon).", "r²SCAN+rVV10 single point, with a search for lower electronic states, 9 runs (64 to 101 atoms): 512 to 5,591 s each on 16 vCPUs (AMD EPYC, Intel Xeon).", "r²SCAN+rVV10 relaxation of a molecule in the DFT code, with the learned potential PET-MAD choosing the steps (37 atoms): 150 s on 16 vCPUs (AMD EPYC).", "r²SCAN+rVV10 single point of a molecule in the DFT code, with a search for lower electronic states (37 atoms): 86 s on 16 vCPUs (AMD EPYC).", "r²SCAN+rVV10 relaxation, with the learned potential PET-MAD choosing the steps, 4 runs (101 atoms): 618 to 2,413 s each on 32 vCPUs (AMD EPYC, Intel Xeon).", "r²SCAN+rVV10 single point, with a search for lower electronic states, 10 runs (101 atoms): 289 to 1,059 s each on 32 vCPUs (AMD EPYC, Intel Xeon).", "search for the step's paths with the learned potential PET-MAD and D3(BJ), 2 runs (101 atoms): 2,526 to 3,094 s each on 32 vCPUs (AMD EPYC).", "r²SCAN+rVV10 search for saddles and their ends in the DFT code, with the learned potential PET-MAD choosing the steps, 4 runs (101 atoms): 4,238 to 15,448 s each on 32 vCPUs (AMD EPYC, Intel Xeon).", "rev-vdW-DF2 single point, with a search for lower electronic states, 2 runs (101 atoms): 426 to 456 s each on 32 vCPUs (Intel Xeon).", "optB88-vdW single point, with a search for lower electronic states, 2 runs (101 atoms): 257 to 418 s each on 32 vCPUs (AMD EPYC, Intel Xeon).", "RPBE single point, with a search for lower electronic states, 2 runs (101 atoms): 355 to 512 s each on 32 vCPUs (AMD EPYC).", "rev-vdW-DF2 single point of a molecule in the DFT code, with a search for lower electronic states (37 atoms): 50 s on 16 vCPUs (AMD EPYC).", "optB88-vdW single point of a molecule in the DFT code, with a search for lower electronic states (37 atoms): 51 s on 16 vCPUs (AMD EPYC).", "RPBE single point of a molecule in the DFT code, with a search for lower electronic states (37 atoms): 32 s on 16 vCPUs (AMD EPYC).", "rev-vdW-DF2 single point, with a search for lower electronic states (64 atoms): 217 s on 16 vCPUs (AMD EPYC).", "optB88-vdW single point, with a search for lower electronic states (64 atoms): 224 s on 16 vCPUs (AMD EPYC).", "RPBE single point, with a search for lower electronic states (64 atoms): 202 s on 16 vCPUs (AMD EPYC).", "rev-vdW-DF2 single points on 3 structures in the DFT code, with a search for lower electronic states, 2 runs (101 atoms): 935 to 2,584 s each on 32 vCPUs (AMD EPYC, Intel Xeon).", "optB88-vdW single points on 3 structures in the DFT code, with a search for lower electronic states, 2 runs (101 atoms): 1,385 to 2,642 s each on 32 vCPUs (AMD EPYC, Intel Xeon).", "RPBE single points on 3 structures in the DFT code, with a search for lower electronic states, 2 runs (101 atoms): 1,654 to 1,976 s each on 32 vCPUs (Intel Xeon).", "r²SCAN+rVV10 force constants by finite differences in the DFT code, 32 runs (101 atoms): 1,787 to 7,497 s each on 32 vCPUs (AMD EPYC, Intel Xeon).", "r²SCAN+rVV10 force constants by finite differences in the DFT code (37 atoms): 1,641 s on 16 vCPUs (AMD EPYC)."]}